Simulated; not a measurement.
{"subject": "Diffusion of Zn in place of Si, with one Si vacancy, along the (113) twin boundary of TiSi2 (C54)", "series": ["Vacancies, alone or with a guest, diffusing along the (113) twin boundary of TiSi2 (C54), in which the moving element changes", "Diffusion of Zn in place of Si, with one Si vacancy, along grain boundaries of TiSi2 (C54), in which the boundary changes"], "method": "Plane-wave PAW r²SCAN, at a cutoff of 360 eV, with no spin–orbit coupling, zero-point energy, tunnelling or entropy. The periodic cell has 144 sites and one defect, 8.3 Å from its images. Its size is fixed, as are the atoms at its second boundary, 14.3 Å away. The perfect crystal's cell has 96 sites, and meshes that are about as dense. A learned potential proposed the defect's forms and the hops between them, some of several atoms at once, within about 4.5 Å of the boundary. An optimiser of ours then relaxed on r²SCAN's forces the forms that might be lowest, and the forms and saddles of the lowest routes, aiming at 0.03 eV/Å, on 5 k-points and with a Gaussian smearing of 0.25 eV. Those runs had no spin. It passed by those of the host's hops that the potential, corrected by the case's DFT results, put about 0.3 eV or more under their route's top. For some lesser hop it found only a path that stays under the route's top, and no saddle. Hops in which atoms pass from site to site in a ring round the cell, or that take an antisite about half its width from the rest of the defect, were left out. Each relaxed hop was traced from end to end, in steps that move no atom by more than about 1 Å, so a short one may have no points but its ends and its top. No frequencies were calculated. Each energy is a single point on 28 k-points, with a search for lower electronic states, extrapolated from a smearing of 0.15 eV. There the program solves a few k-points and interpolates to the rest, and the search's trials take a coarser mesh. The other methods are such single points on r²SCAN's deciding structures, on 28 k-points, scaled to their own volume of TiSi2: PBEsol (330 eV, lengths × 0.996) and RPBE (330 eV, lengths × 1.0114). Lengths, charges and moments are r²SCAN's. A route is a chain of hops that carries Zn on without end, at least partly along the named direction, and its migration barrier is its highest point over that defect's lowest form. A guest and its vacancy or extra atom travel together, within about half the cell's width, so routes on which they part are left out. Of the host's atoms only Si was sent from site to site, so forms and routes with antisites weren't sought, though any that turned up count. They could raise or lower the barrier. Each migration barrier counts from the lowest state in its own cell, so where the boundary binds the mover it can have a higher one than the crystal and still carry more.", "known_errors": "In random cases without a gap, a second search, twice as hard and on another potential, changed the easiest direction's value by 0.03 eV on average (2% of the mean value), and by over 0.1 eV in 4 of 32, and the other direction's by 0.02 eV on average (1% of the mean value), and by over 0.1 eV in 3 of 32. In tests, mostly of metals' grain boundaries, a new search in a cell of about twice the area changed the easiest direction's value by 0.15 eV on average (8% of the mean value), and by over 0.1 eV in 7 of 12, and the other direction's by 0.13 eV on average (6% of the mean value), and by over 0.1 eV in 3 of 11. One ordered boundary or interface at 0 K isn't a real one, which is more disordered and has many routes. ", "lab_check": "Too few measurements could be compared to pass or fail our migration barriers in conducting compounds. The mean error of r²SCAN was 1.56 eV for 3 loosely measured activation energies of guests in films of TiN (205% of their size, with all of ours too high). Such measurements disagree widely, and a film may have open gaps between its grains.", "clean_boundary": {"method": "r²SCAN", "crystal": "C54", "disorientation_deg": 68.98, "energy_J_m2": 1.369, "excess_volume_A": 0.21, "roomiest_hole_radius_A": 2.13, "roomiest_hole_radius_in_the_bulk_A": 1.74, "repeat_in_coincidence_cells": 1, "found_by": "A search of 7,218 trials on interatomic potentials, ranked by the learned PET-MAD, varied the grains' slide, the boundary's number of atoms and its repeat, at the crystal's composition. r²SCAN relaxed the lowest candidates, and this is the lowest of those that ended soundly, or the simplest that ties with it. Another form lies within 3% of its energy."}, "doubts": ["Some of these results are doubtful; see the notes after them."], "in_the_perfect_crystal": [{"defect": "Zn in place of Si, with one Si vacancy", "searched": {"PET-MAD": {"starts": 48, "forms": 20, "paths": 76}, "r²SCAN": {"forms": 7, "paths": 6, "further_tops_looked_at": 6}}, "forms": [{"form": "A", "Zn": {"neighbours_A": {"Si": [2.56, 2.68, 2.7, 2.72, 3.04, 3.14, 3.14, 3.21], "Ti": [2.62, 2.62, 2.75, 2.79, 2.82]}, "next_atom_beyond_those_A": 4.19, "Voronoi_volume_A3": 15.8, "from_the_nearest_Si_site_A": 0.04, "Bader_charge_e": -0.19}, "emptiest_Si_site_before_it_was_emptied": {"neighbours_A": {"Si": [2.52, 2.52, 2.67, 2.79, 2.79, 3.19, 3.19, 3.19, 3.19], "Ti": [2.55, 2.55, 2.74, 2.74, 2.78]}, "next_atom_beyond_those_A": 4.18, "Voronoi_volume_A3": 13.9}, "nearest_atom_to_that_site_now_A": 2.52, "Zn_to_that_A": 2.53, "over_the_lowest_form_eV": {"r²SCAN": 0.0}}, {"form": "B", "Zn": {"neighbours_A": {"Si": [2.53, 2.54, 2.7, 2.75, 2.75, 3.15, 3.15, 3.16, 3.17], "Ti": [2.61, 2.61, 2.78, 2.79, 2.8]}, "next_atom_beyond_those_A": 4.2, "Voronoi_volume_A3": 14.2, "from_the_nearest_Si_site_A": 0.03, "Bader_charge_e": -0.2}, "emptiest_Si_site_before_it_was_emptied": {"neighbours_A": {"Si": [2.52, 2.52, 2.67, 2.79, 2.79, 3.19, 3.19, 3.19, 3.19], "Ti": [2.55, 2.55, 2.74, 2.74, 2.78]}, "next_atom_beyond_those_A": 4.18, "Voronoi_volume_A3": 13.9}, "nearest_atom_to_that_site_now_A": 2.52, "Zn_to_that_A": 4.78, "over_the_lowest_form_eV": {"r²SCAN": 0.26}}, {"form": "C", "Zn": {"neighbours_A": {"Si": [2.52, 2.54, 2.69, 2.74, 3.16, 3.16, 3.16, 3.17], "Ti": [2.61, 2.62, 2.77, 2.81, 2.81]}, "next_atom_beyond_those_A": 4.18, "Voronoi_volume_A3": 15.3, "from_the_nearest_Si_site_A": 0.03, "Bader_charge_e": -0.35}, "emptiest_Si_site_before_it_was_emptied": {"neighbours_A": {"Si": [2.52, 2.52, 2.67, 2.79, 2.79, 3.19, 3.19, 3.19, 3.19], "Ti": [2.55, 2.55, 2.74, 2.74, 2.78]}, "next_atom_beyond_those_A": 4.18, "Voronoi_volume_A3": 13.9}, "nearest_atom_to_that_site_now_A": 2.52, "Zn_to_that_A": 2.76, "over_the_lowest_form_eV": {"r²SCAN": 0.42}}], "main_hops": [{"hop": 1, "between_forms": ["C", "C"], "atoms_that_move_A": [["Zn", 2.73]], "Zn_at_the_top": {"neighbours_A": {"Si": [2.36, 2.37], "Ti": [2.52, 2.55, 2.55, 2.94, 2.98]}, "next_atom_beyond_those_A": 3.57, "Voronoi_volume_A3": 17.4, "Bader_charge_e": -0.56}, "top_over_its_two_ends_eV": {"r²SCAN": [0.37, 0.37]}, "top_over_the_lowest_form_eV": {"r²SCAN": 0.79}}, {"hop": 2, "between_forms": ["B", "C"], "atoms_that_move_A": [["Si", 2.7]], "Si_at_the_top": {"neighbours_A": {"Si": [2.3, 2.39], "Ti": [2.5, 2.52, 2.54, 2.72]}, "next_atom_beyond_those_A": 3.12, "Voronoi_volume_A3": 16.8, "Bader_charge_e": -0.78}, "top_over_its_two_ends_eV": {"r²SCAN": [0.6, 0.44]}, "top_over_the_lowest_form_eV": {"r²SCAN": 0.86}}], "lowest_route_in_any_direction": {"hops_in_a_repeat": 11, "repeat_A": 4.75, "highest_hop": 2, "migration_barrier_eV": {"r²SCAN": 0.86, "PBEsol": 0.92, "RPBE": 0.86}}}], "at_the_boundary": [{"defect": "Zn in place of Si, with one Si vacancy", "searched": {"PET-MAD": {"starts": 292, "forms": 374, "paths": 1111}, "r²SCAN": {"forms": 61, "paths": 40, "further_tops_looked_at": 74}}, "forms": [{"form": "A", "Zn": {"height_A": 0.8, "neighbours_A": {"Si": [2.55, 2.73, 2.8, 2.84, 3.0, 3.01, 3.11, 3.23], "Ti": [2.69, 2.75, 2.91, 2.96]}, "next_atom_beyond_those_A": 3.33, "Voronoi_volume_A3": 16.9, "from_the_nearest_Si_site_A": 0.34, "Bader_charge_e": 0.0}, "emptiest_Si_site_before_it_was_emptied": {"height_A": 0.62, "neighbours_A": {"Si": [2.27, 2.4, 2.59, 2.65, 2.69], "Ti": [2.52, 2.62, 2.8, 2.91]}, "next_atom_beyond_those_A": 2.96, "Voronoi_volume_A3": 13.6}, "nearest_atom_to_that_site_now_A": 1.75, "Zn_to_that_A": 2.41, "over_the_lowest_form_eV": {"r²SCAN": 0.0}}, {"form": "B", "Zn": {"height_A": 0.8, "neighbours_A": {"Si": [2.52, 2.74, 2.81, 2.87, 3.0, 3.27], "Ti": [2.8, 2.83, 2.88, 2.9, 3.08]}, "next_atom_beyond_those_A": 3.31, "Voronoi_volume_A3": 17.3, "from_the_nearest_Si_site_A": 0.2, "Bader_charge_e": 0.03}, "emptiest_Si_site_before_it_was_emptied": {"height_A": 0.62, "neighbours_A": {"Si": [2.27, 2.4, 2.59, 2.65, 2.69], "Ti": [2.52, 2.62, 2.8, 2.91]}, "next_atom_beyond_those_A": 2.96, "Voronoi_volume_A3": 13.6}, "nearest_atom_to_that_site_now_A": 1.41, "Zn_to_that_A": 2.62, "host_atoms_well_off_their_sites": 2, "over_the_lowest_form_eV": {"r²SCAN": 0.03}}, {"form": "C", "Zn": {"height_A": 0.84, "neighbours_A": {"Si": [2.56, 2.63, 2.82, 2.85, 2.91, 3.08], "Ti": [2.8, 2.83, 2.92, 2.94, 2.98]}, "next_atom_beyond_those_A": 3.26, "Voronoi_volume_A3": 16.7, "from_the_nearest_Si_site_A": 0.21, "Bader_charge_e": 0.02}, "emptiest_Si_site_before_it_was_emptied": {"height_A": 0.62, "neighbours_A": {"Si": [2.27, 2.4, 2.59, 2.65, 2.69], "Ti": [2.52, 2.62, 2.8, 2.91]}, "next_atom_beyond_those_A": 2.96, "Voronoi_volume_A3": 13.6}, "nearest_atom_to_that_site_now_A": 1.76, "Zn_to_that_A": 2.47, "over_the_lowest_form_eV": {"r²SCAN": 0.03}}, {"form": "D", "Zn": {"height_A": 0.82, "neighbours_A": {"Si": [2.58, 2.64, 2.77, 2.85, 2.95, 3.08], "Ti": [2.79, 2.84, 2.85, 2.95, 2.96]}, "next_atom_beyond_those_A": 3.26, "Voronoi_volume_A3": 16.7, "from_the_nearest_Si_site_A": 0.21, "Bader_charge_e": -0.01}, "emptiest_Si_site_before_it_was_emptied": {"height_A": 0.62, "neighbours_A": {"Si": [2.27, 2.4, 2.59, 2.65, 2.69], "Ti": [2.52, 2.62, 2.8, 2.91]}, "next_atom_beyond_those_A": 2.96, "Voronoi_volume_A3": 13.6}, "nearest_atom_to_that_site_now_A": 1.68, "Zn_to_that_A": 2.5, "host_atoms_well_off_their_sites": 1, "over_the_lowest_form_eV": {"r²SCAN": 0.04}}, {"form": "E", "Zn": {"height_A": 0.93, "neighbours_A": {"Si": [2.4, 2.41, 2.43, 2.51, 2.51], "Ti": [2.64, 2.69, 2.91, 3.04]}, "next_atom_beyond_those_A": 3.38, "Voronoi_volume_A3": 14.8, "from_the_nearest_Si_site_A": 1.12, "Bader_charge_e": -0.16}, "emptiest_Si_site_before_it_was_emptied": {"height_A": 0.99, "neighbours_A": {"Si": [2.53, 2.59, 2.69, 2.9, 3.1, 3.1, 3.14], "Ti": [2.66, 2.68, 2.73, 2.91, 3.15]}, "next_atom_beyond_those_A": 3.35, "Voronoi_volume_A3": 15.9}, "nearest_atom_to_that_site_now_A": 1.38, "Zn_to_that_A": 1.49, "host_atoms_well_off_their_sites": 1, "over_the_lowest_form_eV": {"r²SCAN": 0.06}}, {"form": "F", "Zn": {"height_A": 0.77, "neighbours_A": {"Si": [2.5, 2.51, 2.56, 2.66, 2.72, 2.92], "Ti": [2.56, 2.61, 3.04]}, "next_atom_beyond_those_A": 3.23, "Voronoi_volume_A3": 15.7, "from_the_nearest_Si_site_A": 0.97, "Bader_charge_e": -0.09}, "emptiest_Si_site_before_it_was_emptied": {"height_A": 0.62, "neighbours_A": {"Si": [2.27, 2.4, 2.59, 2.65, 2.69], "Ti": [2.52, 2.62, 2.8, 2.91]}, "next_atom_beyond_those_A": 2.96, "Voronoi_volume_A3": 13.6}, "nearest_atom_to_that_site_now_A": 1.73, "Zn_to_that_A": 1.73, "host_atoms_well_off_their_sites": 1, "over_the_lowest_form_eV": {"r²SCAN": 0.11}}, {"form": "G", "Zn": {"height_A": 0.85, "neighbours_A": {"Si": [2.67, 2.67, 2.73, 2.8, 2.94, 2.94, 2.94, 3.2], "Ti": [2.78, 2.8, 2.84, 2.96, 2.99]}, "next_atom_beyond_those_A": 3.37, "Voronoi_volume_A3": 16.1, "from_the_nearest_Si_site_A": 0.18, "Bader_charge_e": 0.02}, "emptiest_Si_site_before_it_was_emptied": {"height_A": 1.64, "neighbours_A": {"Si": [2.27, 2.42, 2.54, 2.7, 2.78, 2.91], "Ti": [2.45, 2.59, 2.73]}, "next_atom_beyond_those_A": 2.96, "Voronoi_volume_A3": 13.6}, "nearest_atom_to_that_site_now_A": 1.98, "Zn_to_that_A": 3.55, "over_the_lowest_form_eV": {"r²SCAN": 0.5}}, {"form": "H", "Zn": {"height_A": 0.46, "neighbours_A": {"Si": [2.41, 2.42, 2.44, 2.45, 2.99], "Ti": [2.65, 2.66, 2.84]}, "next_atom_beyond_those_A": 3.15, "Voronoi_volume_A3": 15.0, "from_the_nearest_Si_site_A": 1.02, "Bader_charge_e": -0.23}, "emptiest_Si_site_before_it_was_emptied": {"height_A": 2.69, "neighbours_A": {"Si": [2.42, 2.49, 2.59, 2.84, 2.88], "Ti": [2.57, 2.65, 2.65, 2.79, 2.8]}, "next_atom_beyond_those_A": 3.18, "Voronoi_volume_A3": 14.1}, "nearest_atom_to_that_site_now_A": 1.61, "Zn_to_that_A": 4.46, "host_atoms_well_off_their_sites": 3, "over_the_lowest_form_eV": {"r²SCAN": 1.03}}, {"form": "I", "Zn": {"height_A": 1.74, "neighbours_A": {"Si": [2.53, 2.57, 2.59, 2.72], "Ti": [2.67, 2.68, 2.69, 2.83, 2.9]}, "next_atom_beyond_those_A": 3.23, "Voronoi_volume_A3": 15.7, "from_the_nearest_Si_site_A": 0.21, "Bader_charge_e": -0.38}, "emptiest_Si_site_before_it_was_emptied": {"height_A": 0.5, "neighbours_A": {"Ti": [2.44, 2.47, 2.63, 2.68], "Si": [2.5, 2.55, 2.65, 2.7]}, "next_atom_beyond_those_A": 3.1, "Voronoi_volume_A3": 14.4}, "nearest_atom_to_that_site_now_A": 2.31, "Zn_to_that_A": 2.42, "host_atoms_well_off_their_sites": 1, "over_the_lowest_form_eV": {"r²SCAN": 1.15}}], "main_hops": [{"hop": 1, "between_forms": ["F", "E"], "atoms_that_move_A": [["Zn", 2.58], ["Si", 1.84], ["Si", 1.41]], "Zn_at_the_top": {"height_A": 0.75, "neighbours_A": {"Si": [2.31, 2.34, 2.45, 2.6, 2.65], "Ti": [2.59, 2.68, 2.81]}, "next_atom_beyond_those_A": 3.17, "Voronoi_volume_A3": 14.3, "Bader_charge_e": -0.32}, "top_over_its_two_ends_eV": {"r²SCAN": [0.43, 0.47]}, "top_over_the_lowest_form_eV": {"r²SCAN": 0.54}}, {"hop": 2, "between_forms": ["one that isn't listed", "E"], "atoms_that_move_A": [["Si", 2.25], ["Si", 1.66], ["Si", 1.59], ["Si", 1.28], ["Zn", 0.99]], "Zn_at_the_top": {"height_A": 0.68, "neighbours_A": {"Si": [2.4, 2.44, 2.44, 2.48, 2.58], "Ti": [2.64, 2.7, 2.82]}, "next_atom_beyond_those_A": 3.36, "Voronoi_volume_A3": 15.4, "Bader_charge_e": -0.08}, "top_over_the_lowest_form_eV": {"r²SCAN": 1.01}}, {"hop": 3, "between_forms": ["C", "G"], "atoms_that_move_A": [["Si", 2.71], ["Si", 2.46], ["Si", 1.75]], "Si_at_the_top": {"height_A": 1.52, "neighbours_A": {"Si": [2.28, 2.49, 2.72], "Ti": [2.42, 2.5, 2.65]}, "next_atom_beyond_those_A": 3.05, "Voronoi_volume_A3": 15.0, "Bader_charge_e": -0.61}, "top_over_its_two_ends_eV": {"r²SCAN": [1.04, 0.57]}, "top_over_the_lowest_form_eV": {"r²SCAN": 1.07}}, {"hop": 4, "between_forms": ["one that isn't listed", "one that isn't listed"], "atoms_that_move_A": [["Si", 2.24], ["Si", 1.42], ["Si", 1.37], ["Si", 1.29], ["Si", 1.24], ["Zn", 1.09]], "Zn_at_the_top": {"height_A": 0.98, "neighbours_A": {"Si": [2.31, 2.35, 2.38], "Ti": [2.48, 2.53, 2.58, 2.8, 2.92]}, "next_atom_beyond_those_A": 3.39, "Voronoi_volume_A3": 13.8}, "top_over_the_lowest_form_eV": {"r²SCAN": 1.63}}, {"hop": 5, "between_forms": ["I", "H"], "atoms_that_move_A": [["Si", 3.06], ["Zn", 2.93], ["Si", 1.17], ["Ti", 1.15], ["Si", 1.01]], "Zn_at_the_top": {"height_A": 0.63, "neighbours_A": {"Si": [2.3, 2.77], "Ti": [2.49, 2.53, 2.63, 2.7]}, "next_atom_beyond_those_A": 3.15, "Voronoi_volume_A3": 16.6, "Bader_charge_e": -0.58}, "top_over_its_two_ends_eV": {"r²SCAN": [0.58, 0.7]}, "top_over_the_lowest_form_eV": {"r²SCAN": 1.73}}], "lowest_route_along_[1-10]": {"hops_in_a_repeat": 10, "repeat_A": {"[1-10]": 4.76, "normal to [1-10]": 0.0}, "highest_hop": 3, "migration_barrier_eV": {"r²SCAN": 1.07, "PBEsol": 1.14, "RPBE": 1.01}}, "lowest_route_along_the_normal_to_[1-10]": {"hops_in_a_repeat": 28, "repeat_A": {"[1-10]": 1.16, "normal to [1-10]": 7.52}, "highest_hop": 5, "migration_barrier_eV": {"r²SCAN": 1.73, "PBEsol": 1.96, "RPBE": 1.79}}}], "result": {"in the perfect crystal": {"migration_barrier_eV": {"r²SCAN": 0.86, "PBEsol": 0.92, "RPBE": 0.86}}, "along [1-10]": {"migration_barrier_eV": {"r²SCAN": 1.07, "PBEsol": 1.14, "RPBE": 1.01}}, "along the normal to [1-10]": {"migration_barrier_eV": {"r²SCAN": 1.73, "PBEsol": 1.96, "RPBE": 1.79}}, "segregation_energy_eV_negative_if_bound": {"r²SCAN": -2.44, "PBEsol": -2.63, "RPBE": -2.35}, "easiest_top_over_the_lowest_state_in_the_perfect_crystal_eV": {"r²SCAN": -1.37, "PBEsol": -1.49, "RPBE": -1.34}, "easiest_direction_less_the_perfect_crystal_eV": {"r²SCAN": 0.21, "PBEsol": 0.22, "RPBE": 0.15}, "agreement": "The methods agree on the sign. In r²SCAN, PBEsol and RPBE the migration barrier is higher along the boundary. They span 0.07 eV, or 32% of the largest.", "with_the_segregation_energy_counted": {"about": "That difference plus the segregation energy is the change in the activation energy of the flux that this defect carries, while it's dilute and in equilibrium with the perfect crystal. A strongly bound one soon fills its sites, and then gains less. Another defect may carry more.", "easiest_direction_less_the_perfect_crystal_eV": {"r²SCAN": -2.23, "PBEsol": -2.41, "RPBE": -2.2}, "agreement": "The methods agree on the sign. In r²SCAN, PBEsol and RPBE that flux has a lower activation energy along the boundary. They span 0.21 eV, or 9% of the largest."}, "log10_rates": {"about": "The common logarithm of (kT/h) exp(−E/kT), per second, with that migration barrier as E. The prefactor is assumed, and entropies and correlation are left out, so it may be off by a few powers of ten. It's for a defect that is already there.", "at_100_C": {"easiest direction": {"r²SCAN": -1.6, "PBEsol": -2.5, "RPBE": -0.8, "spread": 1.7}, "perfect crystal": {"r²SCAN": 1.3, "PBEsol": 0.5, "RPBE": 1.3, "spread": 0.8}}, "at_400_C": {"easiest direction": {"r²SCAN": 5.1, "PBEsol": 4.6, "RPBE": 5.6, "spread": 1.0}, "perfect crystal": {"r²SCAN": 6.7, "PBEsol": 6.3, "RPBE": 6.7, "spread": 0.4}}}}, "structures": {"of": "Zn in place of Si, with one Si vacancy, at the boundary, relaxed in r²SCAN", "cell_A": [[9.5151, 0.0, 0.0], [3.6002, 7.5218, 0.0], [0.0, 0.0, 28.5201]], "boundary_at_z_A": 14.26, "symbols": "Ti Ti Ti Ti Ti Ti Ti Ti Si Si Si Si Si Si Si Si Si Si Si Si Ti Ti Ti Ti Ti Ti Ti Ti Ti Ti Ti Ti Ti Ti Ti Ti Ti Ti Ti Ti Ti Ti Ti Ti Ti Ti Ti Ti Ti Ti Ti Ti Ti Ti Ti Ti Ti Ti Ti Ti Si Si Si Si Si Si Si Si Si Si Si Si Si Si Si Si Si Si Si Si Si Si Si Si Si Si Si Si Si Si Si Si Si Si Si Si Si Si Si Si Si Si Si Si Si Si Si Si Si Si Si Si Si Si Si Si Si Si Si Si Si Si Si Si Si Si Si Si Si Si Si Si Si Si Si Si Si Si Si Si Si Si Zn", "lowest_form_A": [[-0.02, 3.61, 1.32], [1.09, 0.76, 1.96], [3.6, 1.86, 27.32], [2.4, 4.92, 28.02], [4.74, 3.61, 1.32], [5.85, 0.76, 1.96], [8.36, 1.86, 27.32], [7.16, 4.92, 28.02], [0.09, 6.03, 0.62], [2.33, 2.71, 0.8], [2.41, 7.12, 0.99], [1.09, 3.11, 26.73], [-0.12, 5.99, 26.88], [1.19, 0.91, 28.02], [4.85, 6.03, 0.62], [7.09, 2.71, 0.8], [7.17, 7.12, 0.99], [5.85, 3.11, 26.73], [4.64, 5.99, 26.88], [5.94, 0.91, 28.02], [2.36, 7.07, 3.68], [3.51, 4.18, 4.32], [1.14, 2.99, 6.07], [2.3, 0.1, 6.66], [3.52, 6.42, 8.42], [-0.06, 3.52, 9.03], [2.27, 2.34, 10.74], [2.32, 6.97, 11.38], [-0.11, 5.73, 13.15], [1.3, 2.77, 13.69], [3.71, 3.88, 15.67], [2.5, 6.66, 16.29], [1.25, 0.44, 17.95], [0.12, 3.31, 18.56], [2.46, 4.54, 20.31], [1.29, 7.44, 20.89], [0.05, 1.13, 22.65], [3.63, 4.04, 23.24], [1.25, 5.24, 24.97], [1.22, 0.69, 25.58], [7.12, 7.07, 3.68], [8.26, 4.18, 4.33], [5.9, 2.98, 6.08], [7.06, 0.1, 6.67], [8.28, 6.41, 8.43], [4.69, 3.52, 9.03], [7.09, 2.31, 10.82], [7.1, 6.89, 11.33], [4.6, 5.71, 13.12], [5.79, 2.73, 13.75], [8.44, 3.7, 15.44], [7.39, 6.72, 16.19], [6.04, 0.39, 17.87], [4.9, 3.32, 18.51], [7.22, 4.52, 20.28], [6.06, 7.44, 20.87], [4.81, 1.13, 22.63], [8.38, 4.04, 23.25], [6.01, 5.24, 24.97], [5.97, 0.69, 25.58], [2.34, 4.87, 2.14], [3.52, 1.91, 2.77], [0.02, 5.93, 3.02], [1.15, 3.09, 3.52], [1.1, 0.74, 4.5], [1.14, 5.35, 5.14], [3.54, 1.84, 5.29], [3.56, 6.47, 5.87], [3.49, 4.16, 6.87], [-0.1, 1.26, 7.47], [1.16, 5.26, 7.64], [2.35, 2.37, 8.21], [2.26, 0.07, 9.21], [2.29, 4.68, 9.8], [-0.04, 1.16, 10.0], [-0.02, 5.77, 10.59], [-0.1, 3.47, 11.6], [1.07, 0.57, 12.23], [2.32, 4.62, 12.33], [3.64, 1.59, 12.62], [2.24, 7.04, 13.86], [3.49, 1.5, 14.9], [1.41, 4.83, 15.01], [1.29, 2.61, 16.33], [0.12, 5.53, 16.96], [3.61, 1.53, 17.28], [2.46, 4.41, 17.78], [2.52, 6.77, 18.78], [2.48, 2.16, 19.39], [0.07, 5.67, 19.5], [0.04, 1.06, 20.1], [0.1, 3.38, 21.11], [3.7, 6.3, 21.67], [2.41, 2.27, 21.87], [1.23, 5.18, 22.44], [1.3, 7.5, 23.44], [1.27, 2.89, 24.06], [3.59, 6.41, 24.2], [3.57, 1.79, 24.77], [3.63, 4.05, 25.82], [2.41, 7.05, 26.36], [7.1, 4.87, 2.14], [8.27, 1.91, 2.78], [4.78, 5.93, 3.02], [5.91, 3.09, 3.53], [5.86, 0.74, 4.51], [5.9, 5.35, 5.15], [8.3, 1.83, 5.29], [8.32, 6.46, 5.87], [8.24, 4.15, 6.88], [4.65, 1.25, 7.46], [5.93, 5.26, 7.65], [7.1, 2.36, 8.24], [7.03, 0.04, 9.22], [7.03, 4.66, 9.85], [4.73, 1.15, 9.99], [4.73, 5.81, 10.57], [4.66, 3.53, 11.58], [5.9, 0.54, 12.22], [7.18, 4.49, 12.47], [8.28, 1.96, 13.19], [6.95, 6.78, 13.75], [6.1, 4.84, 15.05], [6.0, 0.39, 15.1], [6.14, 2.58, 16.31], [4.9, 5.67, 16.98], [8.41, 1.58, 17.12], [7.28, 4.39, 17.7], [7.27, 6.74, 18.72], [7.29, 2.14, 19.3], [4.83, 5.67, 19.5], [4.82, 1.05, 20.06], [4.86, 3.37, 21.07], [8.45, 6.28, 21.67], [7.16, 2.29, 21.85], [5.99, 5.18, 22.42], [6.06, 7.49, 23.43], [6.03, 2.88, 24.04], [8.35, 6.42, 24.19], [8.32, 1.79, 24.78], [8.38, 4.05, 25.82], [7.16, 7.05, 26.36], [0.91, 0.43, 15.06]], "top_of_the_easiest_route_A": [[-0.02, 3.61, 1.32], [1.09, 0.76, 1.96], [3.6, 1.86, 27.32], [2.4, 4.92, 28.02], [4.74, 3.61, 1.32], [5.85, 0.76, 1.96], [8.36, 1.86, 27.32], [7.16, 4.92, 28.02], [0.09, 6.03, 0.62], [2.33, 2.71, 0.8], [2.41, 7.12, 0.99], [1.09, 3.11, 26.73], [-0.12, 5.99, 26.88], [1.19, 0.91, 28.02], [4.85, 6.03, 0.62], [7.09, 2.71, 0.8], [7.17, 7.12, 0.99], [5.85, 3.11, 26.73], [4.64, 5.99, 26.88], [5.94, 0.91, 28.02], [2.39, 7.05, 3.67], [3.54, 4.15, 4.31], [1.18, 2.94, 6.05], [2.35, 0.04, 6.65], [3.58, 6.36, 8.39], [0.02, 3.43, 8.99], [2.32, 2.27, 10.7], [2.35, 6.78, 11.29], [0.07, 5.66, 13.04], [1.17, 2.77, 13.78], [3.61, 3.99, 15.56], [2.4, 6.81, 16.23], [1.19, 0.52, 17.95], [0.04, 3.38, 18.55], [2.4, 4.6, 20.3], [1.23, 7.49, 20.88], [0.01, 1.17, 22.64], [3.59, 4.08, 23.25], [1.24, 5.26, 24.97], [1.2, 0.7, 25.58], [7.14, 7.04, 3.68], [8.29, 4.15, 4.31], [5.94, 2.94, 6.07], [7.11, 0.05, 6.64], [8.33, 6.35, 8.4], [4.76, 3.44, 9.01], [7.18, 2.2, 10.83], [7.24, 6.72, 11.3], [4.81, 5.76, 13.0], [5.88, 2.71, 13.8], [8.35, 3.93, 15.52], [7.28, 6.79, 16.24], [5.96, 0.5, 17.88], [4.8, 3.39, 18.55], [7.16, 4.58, 20.29], [5.99, 7.49, 20.88], [4.77, 1.17, 22.64], [8.35, 4.08, 23.25], [5.99, 5.26, 24.97], [5.95, 0.7, 25.58], [2.35, 4.86, 2.14], [3.52, 1.89, 2.77], [0.04, 5.92, 3.02], [1.17, 3.07, 3.51], [1.13, 0.71, 4.5], [1.18, 5.31, 5.13], [3.58, 1.8, 5.28], [3.6, 6.42, 5.84], [3.54, 4.1, 6.86], [-0.05, 1.19, 7.42], [1.23, 5.21, 7.63], [2.41, 2.3, 8.18], [2.33, 0.0, 9.22], [2.38, 4.6, 9.79], [0.05, 1.04, 9.93], [0.08, 5.68, 10.51], [0.0, 3.44, 11.54], [2.97, 1.13, 12.74], [2.56, 4.42, 12.43], [3.72, 1.56, 14.85], [2.47, 6.59, 13.76], [3.51, 1.62, 17.23], [1.25, 4.86, 15.13], [1.22, 2.67, 16.38], [0.03, 5.64, 17.04], [2.4, 4.48, 17.75], [2.44, 6.85, 18.74], [2.41, 2.23, 19.38], [0.01, 5.73, 19.52], [-0.02, 1.12, 20.1], [0.05, 3.43, 21.1], [3.64, 6.34, 21.68], [2.36, 2.33, 21.87], [1.19, 5.22, 22.43], [1.26, 7.53, 23.43], [1.23, 2.91, 24.06], [3.56, 6.45, 24.2], [3.55, 1.81, 24.78], [3.61, 4.06, 25.82], [2.4, 7.06, 26.37], [7.11, 4.86, 2.14], [8.28, 1.89, 2.76], [4.8, 5.92, 3.02], [5.93, 3.07, 3.52], [5.88, 0.71, 4.5], [5.93, 5.31, 5.14], [8.34, 1.8, 5.27], [8.36, 6.42, 5.85], [8.3, 4.1, 6.86], [4.71, 1.19, 7.46], [5.99, 5.2, 7.64], [7.16, 2.3, 8.23], [7.08, -0.01, 9.18], [7.11, 4.55, 9.81], [4.8, 1.08, 10.01], [4.83, 5.7, 10.52], [4.72, 3.4, 11.58], [5.91, 0.51, 12.23], [7.35, 4.32, 12.49], [9.8, 0.91, 12.4], [7.27, 6.5, 13.77], [8.28, 1.55, 14.6], [5.99, 4.89, 15.08], [5.96, 0.44, 15.1], [6.0, 2.71, 16.39], [4.79, 5.73, 16.99], [8.32, 1.67, 17.1], [7.16, 4.48, 17.74], [7.21, 6.83, 18.75], [7.2, 2.22, 19.33], [4.76, 5.74, 19.5], [4.75, 1.12, 20.08], [4.8, 3.43, 21.09], [8.39, 6.34, 21.68], [7.12, 2.33, 21.85], [5.94, 5.22, 22.43], [6.02, 7.53, 23.43], [6.0, 2.91, 24.05], [8.32, 6.45, 24.2], [8.3, 1.81, 24.78], [8.37, 4.07, 25.82], [7.15, 7.06, 26.37], [1.19, 0.31, 15.16]]}, "notes_on_the_results": {"doubts": ["For Zn in place of Si, with one Si vacancy, at the boundary: in this narrow cell it can travel through its periodic image, by a closed row of displaced atoms or by leaving a part of itself behind, which is no lone defect's route. Such forms, and the hops whose proposed paths do so, were set aside. ", "For Zn in place of Si, with one Si vacancy, at the boundary: its highest hop along [1-10] moves 3 atoms at once, by 6.9 Å in all, in a cell only 8.3 Å wide, so its barrier may depend on that width.", "For Zn in place of Si, with one Si vacancy, at the boundary: its highest hop along the normal to [1-10] moves 5 atoms at once, by 9.3 Å in all, in a cell only 8.3 Å wide, so its barrier may depend on that width."]}, "run_times": ["search for forms and paths on the learned potential PET-MAD, 2 runs (143 atoms): 2,704 to 3,529 s each on 16 vCPUs (AMD EPYC, Intel Xeon).", "r²SCAN relaxations of forms, paths and saddles in the DFT code, 31 runs (143 atoms): 12 to 263 s each on one H100.", "force constants on the learned potential PET-MAD, from which DFT's optimiser starts, 23 runs (143 atoms): 38 to 312 s each on 8 vCPUs (AMD EPYC, Intel Xeon).", "search for forms and paths on the learned potential PET-MAD, 27 runs (95 to 143 atoms): 3 to 1,510 s each on 8 vCPUs (AMD EPYC, Intel Xeon).", "r²SCAN single point, with a search for lower electronic states, in the DFT code, 14 runs (143 atoms): 30 to 58 s each on one H100.", "PBEsol stresses of the perfect crystal, for its lattice, in the DFT code (6 atoms): 76 s on 16 vCPUs (AMD EPYC).", "PBEsol single point, with a search for lower electronic states, in the DFT code, 5 runs (143 to 144 atoms): 19 to 29 s each on one H100.", "RPBE stresses of the perfect crystal, for its lattice, in the DFT code (6 atoms): 59 s on 16 vCPUs (AMD EPYC).", "RPBE single point, with a search for lower electronic states, in the DFT code, 5 runs (143 to 144 atoms): 17 to 32 s each on one H100.", "r²SCAN single point, with a search for lower electronic states, in the DFT code (144 atoms): 26 s on one H200.", "r²SCAN relaxations of forms, paths and saddles in the DFT code, 11 runs (95 atoms): 144 to 423 s each on 8 vCPUs (AMD EPYC 9755).", "r²SCAN single point, with a search for lower electronic states, in the DFT code, 6 runs (95 to 96 atoms): 278 to 507 s each on 8 vCPUs (AMD EPYC, AMD EPYC 9755).", "PBEsol single point, with a search for lower electronic states, in the DFT code, 3 runs (95 to 96 atoms): 115 to 240 s each on 8 vCPUs (AMD EPYC, AMD EPYC 9755).", "RPBE single point, with a search for lower electronic states, in the DFT code, 3 runs (95 to 96 atoms): 99 to 211 s each on 8 vCPUs (AMD EPYC, AMD EPYC 9755)."]}